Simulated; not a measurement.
{"formula": "Sr2Ir4Ge3Sb", "space_group": "P-4m2", "property": "orbital make-up of the electronic states", "method": {"name": "r²SCAN, with Löwdin's projections of the states", "program": "our DFT code", "known_error": "In our tests on 61 crystals, our DFT code and VASP agreed within 0.05 eV on a centre and 1 point on a share nine times in ten, but another choice of orbitals often changes a share by 10 to 60% of itself, and typically moves a centre by 0.1 eV, or by 0.3 for an early metal's d and 0.7 for a metal's p."}, "notes": ["Our DFT code projects the states on free atoms' orbitals, made orthogonal by Löwdin's method, and our own script averages over energy, so counts and shares are approximate.", "A shell's centre is the mean energy of the middle 80% of its filled states, over all its element's atoms, and its marks are the means around their 10% and 90% points. Its count includes its share of the bonds, so a formally empty shell has one too.", "Energies are from the Fermi level, and states are counted down to −12 eV, or −17 for Ge 4s, Ge 4p, Sb 5s and Sb 5p. A shell may have gaps between its marks, so its centre is a mean and needn't be a level. Weight in a distant band can pull a mark far out, and the centre too.", "Densities of states are of both spins, and are converged to about 5%, except beside narrow peaks and in dips. Those at the Fermi level are averaged over about 0.1 eV, so beside a steep edge they take in its tail.", "The rest of the states lies in shells that aren't named, such as most elements' outer s, or in no orbital, as between the atoms. Most metals' empty p shells aren't projected on, so their neighbours' counts and shares take in part of that weight.", "The empty d shell of Sr is projected on for the shares, and not for the counts.", "The d shell of Sr is wide enough to take in part of the neighbours' states, so its weight at the Fermi level can be too high.", "These states are calculated without spin–orbit coupling, which would split Ir 5d and Sb 5p."], "values": {"filled_shells": {"Ir 5d": {"electrons_per_atom": 8.2, "centre_eV": -2.94, "lower_mark_eV": -5.2, "upper_mark_eV": -1.3}, "Ge 4s": {"electrons_per_atom": 1.5, "centre_eV": -9.36, "lower_mark_eV": -10.8, "upper_mark_eV": -3.8}, "Ge 4p": {"electrons_per_atom": 2.9, "centre_eV": -3.96, "lower_mark_eV": -6.2, "upper_mark_eV": -1.0}, "Sb 5s": {"electrons_per_atom": 1.6, "centre_eV": -10.48, "lower_mark_eV": -12.2, "upper_mark_eV": -4.2}, "Sb 5p": {"electrons_per_atom": 3.3, "centre_eV": -4.41, "lower_mark_eV": -7.6, "upper_mark_eV": -0.7}}, "states_at_the_fermi_level_per_eV_per_atom": 0.45, "mean_states_per_eV_per_atom_in_ranges_from_the_fermi_level": {"−1.5 to 0 eV": 0.46, "−0.3 to 0 eV": 0.42, "0 to 0.3 eV": 0.47, "0 to 1.5 eV": 0.48}, "shares_at_the_fermi_level_percent": {"Ir 5d": 40, "Ge 4p": 20, "Sr 4d": 18, "Sb 5p": 10, "Ge 4s": 3, "Sb 5s": 1, "the rest": 8}, "states_at_the_fermi_level_per_eV_per_atom_of_its_element": {"Sr 4d": 0.4, "Ir 5d": 0.45, "Ge 4s": 0.044, "Ge 4p": 0.3, "Sb 5s": 0.027, "Sb 5p": 0.47}}, "structure": {"cell": {"a": 4.358, "c": 10.303}, "sites": [["Sr", "2g", 0, 0.5, 0.2445], ["Ir", "1a", 0, 0, 0], ["Ir", "1b", 0.5, 0.5, 0], ["Ir", "2g", 0, 0.5, 0.6331], ["Ge", "1c", 0.5, 0.5, 0.5], ["Ge", "2g", 0, 0.5, 0.8765], ["Sb", "1d", 0, 0, 0.5]], "relaxed_in": "r²SCAN", "starting_structure": "a calculated one from the Alexandria database"}, "ground_state": {"method": "r²SCAN", "program": "our DFT code", "energy_above_hull_meV_per_atom": 72, "magnetic_order": "none"}, "notes_on_the_results": {"notes": ["Within 1.5 eV of the Fermi level the density of states, per eV and atom and averaged over about 0.1 eV, is highest (0.62) at +0.75 eV. Within 1.5 eV of the Fermi level it is lowest (0.32) at +0.45 eV."]}, "run_times": {"this_property": ["Our DFT code, r²SCAN single point with density of states, 2 runs (10 atoms, 256 k-points, 1,575-point k-mesh for the density of states): 28 to 36 s each on 16 vCPUs (AMD EPYC).", "Of these, the runs added for the analysis of the shells (methods run: r²SCAN) used 7.5 vCPU-minutes.", "Of these, the runs added for the analysis of the Fermi level (methods run: r²SCAN) used 9.6 vCPU-minutes.", "A calculation may also rest on runs that weren't added for it."]}}